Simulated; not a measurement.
{"series": "Films of MoPt (space group Pmma) with diffuse faces", "what_changes": "the face and the current's direction", "about": "These values are gathered from the members' own records, and the series may have further members that aren't given here. A pair of members is compared in the methods that have both. The methods disagree on it if two put it in opposite orders, each by more than any stated margin, and it's otherwise too close to tell if one is within that margin. Signs are counted likewise. A percentage is null where the mean size is within the margin. Agreement between methods doesn't show that they're right.", "quantities": [{"quantity": "the resistivity at 10 nm and 295 K, in µΩ cm", "methods_and_checks": ["Plane-wave PAW DFT, on perfect crystals, each at its functional's own 0 K lattice. Each film or square line is a flawless single crystal at 295 K, with the bulk's bands, and with walls that are assumed to scatter every electron diffusely. Grain boundaries, liners, surface states and confinement are left out, so the narrowest widths only show that model's limit. It's solved in the relaxation-time approximation, in which each state takes the transport time of the nearest patch of the Fermi surface in the bulk's full Boltzmann solution for scattering by phonons. A mean is over 192 evenly spread orientations, as for long grains in series. This model passed its lab check on elemental metals' films. With diffuse faces the main method differed from 16 measured rises in resistivity of thin single-crystal films, of 6 elemental metals and nearly all from one laboratory, by 39% on average (12 too low), where our limit for passing is 50%, and gave about half of the one magnet's. It differed from 12 less certain values by a factor of 1.5 on average. An earlier study of this model missed a stricter limit on more films. Lines are unchecked. No compound has a firm check. The indices count a conventional cell whose a, b and c are 4.48, 2.73 and 4.95 Å."], "members": [{"member": "(001), with the current along [010]", "r²SCAN": 15.4, "PBEsol": 17.6, "RPBE": 19.9, "r²SCAN with spin–orbit coupling": 16.8}, {"member": "(001), with the current at right angles to [010]", "r²SCAN": 18.7, "PBEsol": 20.5, "RPBE": 23.3, "r²SCAN with spin–orbit coupling": 20.9}, {"member": "(100), with the current along [010]", "r²SCAN": 15.7, "PBEsol": 18.0, "RPBE": 20.2, "r²SCAN with spin–orbit coupling": 17.1}, {"member": "(100), with the current at right angles to [010]", "r²SCAN": 42.5, "PBEsol": 44.7, "RPBE": 49.7, "r²SCAN with spin–orbit coupling": 50.7}, {"member": "(010), with the current along [100]", "r²SCAN": 18.9, "PBEsol": 20.8, "RPBE": 23.5, "r²SCAN with spin–orbit coupling": 21.2}, {"member": "(010), with the current at right angles to [100]", "r²SCAN": 41.9, "PBEsol": 44.1, "RPBE": 49.1, "r²SCAN with spin–orbit coupling": 50.3}, {"member": "(110), with the current along [001]", "r²SCAN": 43.2, "PBEsol": 45.1, "RPBE": 50.2, "r²SCAN with spin–orbit coupling": 51.5}, {"member": "(110), with the current at right angles to [001]", "r²SCAN": 21.0, "PBEsol": 22.9, "RPBE": 25.4, "r²SCAN with spin–orbit coupling": 23.3}, {"member": "(101), with the current along [010]", "r²SCAN": 15.7, "PBEsol": 18.0, "RPBE": 20.2, "r²SCAN with spin–orbit coupling": 17.1}, {"member": "(101), with the current at right angles to [010]", "r²SCAN": 34.6, "PBEsol": 36.3, "RPBE": 40.4, "r²SCAN with spin–orbit coupling": 40.2}, {"member": "(011), with the current along [100]", "r²SCAN": 19.0, "PBEsol": 20.9, "RPBE": 23.6, "r²SCAN with spin–orbit coupling": 21.3}, {"member": "(011), with the current at right angles to [100]", "r²SCAN": 38.9, "PBEsol": 40.7, "RPBE": 45.2, "r²SCAN with spin–orbit coupling": 45.7}, {"member": "(111), with the current along [1-10]", "r²SCAN": 20.6, "PBEsol": 22.4, "RPBE": 25.0, "r²SCAN with spin–orbit coupling": 22.8}, {"member": "(111), with the current at right angles to [1-10]", "r²SCAN": 39.7, "PBEsol": 41.6, "RPBE": 46.2, "r²SCAN with spin–orbit coupling": 46.9}], "agreement": {"margin": 0.3, "all methods": {"on_each_member's_sign": {"agree": 14, "disagree": 0}, "on_each_pair's_order": {"agree": 85, "disagree": 0, "too_close_to_tell": 6}}, "PBEsol against r²SCAN": {"on_each_member's_sign": {"agree": 14, "disagree": 0}, "on_each_pair's_order": {"agree": 85, "disagree": 0, "too_close_to_tell": 6}, "mean_difference": 1.99, "mean_absolute_difference_as_percent_of_the_mean_size": 7.2, "mean_absolute_difference_in_changes_between_members_as_percent_of_their_mean_size": 1.8}, "RPBE against r²SCAN": {"on_each_member's_sign": {"agree": 14, "disagree": 0}, "on_each_pair's_order": {"agree": 85, "disagree": 0, "too_close_to_tell": 6}, "mean_difference": 5.44, "mean_absolute_difference_as_percent_of_the_mean_size": 19.7, "mean_absolute_difference_in_changes_between_members_as_percent_of_their_mean_size": 9.8}, "r²SCAN with spin–orbit coupling against r²SCAN": {"on_each_member's_sign": {"agree": 14, "disagree": 0}, "on_each_pair's_order": {"agree": 85, "disagree": 0, "too_close_to_tell": 6}, "mean_difference": 4.29, "mean_absolute_difference_as_percent_of_the_mean_size": 15.6, "mean_absolute_difference_in_changes_between_members_as_percent_of_their_mean_size": 25.0}}}]}